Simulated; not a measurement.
{"material": "amorphous SiO₂/largely crystalline HfO₂ with an oxide layer of 75% In and 25% Sr", "family": "dipole layers between amorphous silica and largely crystalline hafnia", "design": {"dopant": "In", "codopant": "Sr", "share": 25}, "added_cations_1e14_per_cm2": {"In": 5.44, "Sr": 1.81}, "method": "Learned potentials made this structure. NEP89 quenched the two films, and PET-MAD relaxed them, and then, with every mass set to 25 u, melted the middle of the stack at 5000 K, held it at 3200 K for 4.5 ps, cooled it to 1400 K in 9 ps and then to 100 K, and relaxed it. r²SCAN at 500 eV (PAW, Γ point, dipole correction) then relaxed it for up to 12 steps, towards 0.12 eV/Å. Atoms tagged 0 stayed where the potentials put them, and those tagged 2 moved as one body. The undoped stacks' and crystalline oxides' values were calculated beforehand in the DFT code, with the same PAW files. A threshold shift is the vacuum step of a blank, which is the same stack with a layer of HfO₂, less this stack's.", "check_against_measurements": "This method missed its check: for six elements, differences between mean shifts were 0.32 V off, where 0.25 was allowed and predicting no change gives 0.44. That supports a large change's direction, and not its size. The other quantities are unchecked. No measured shift was compared for In. Measured with Sr alone, in other stacks: the most negative of five caps of unknown dose (Kirsch et al., Applied Physics Letters, 2008), whose shifts were 0.25 to 0.6 V in size (Sivasubramani et al., VLSI Symposium 2007).", "limits": "There is no silicon channel, gate metal or fixed charge, and the layer was put at the interface by hand. The potentials have no explicit long-range electrostatics. PET-MAD's energies favour large dipoles more than r²SCAN's do, so it probably exaggerates differences between layers. The slab's free faces can set its gap. The melt's height is fixed by an assumed volume for each oxide, which the added thickness mostly repeats.", "note": "This is one small glass. Its step scatters from glass to glass by 0.6 to 1.2 V, depending on the layer, so only the mean of many is a prediction. A state's shares are as the DFT code divides it among the atoms, and another division would give other shares.", "zero_of_the_shifts": "The blank only adds HfO₂ to HfO₂, which should shift nothing, yet its vacuum step lies 0.26 ± 0.05 V from that of the stack with no layer, for an unknown cause. So the zero of these shifts is unsure by about that much, and those from the blank were mostly more negative than the measured ones.", "threshold_shift_of_all_cells_V": {"mean": -0.549, "standard_error": 0.076, "cells": 127, "mean_from_the_stack_with_no_layer": -0.278}, "r2SCAN": {"vacuum_step_hafnia_less_silica_eV": -0.95, "slab_gap_eV": 3.303, "highest_filled_state_shares": {"O": 0.95, "Si": 0.0, "Hf": 0.04, "In": 0.01, "Sr": 0.0}, "lowest_empty_state_shares": {"O": 0.55, "Si": 0.07, "Hf": 0.01, "In": 0.36, "Sr": 0.0}, "threshold_shift_V": 0.216, "largest_force_left_eV_per_angstrom": 0.113, "dopants": {"In": {"effective_coordination_number": 4.88, "oxygen_bond_angstrom": 2.143, "share_of_its_oxygens_on_Si": 0.54, "share_of_its_oxygens_on_Hf": 0.5}, "Sr": {"effective_coordination_number": 6.24, "oxygen_bond_angstrom": 2.569, "share_of_its_oxygens_on_Si": 0.62, "share_of_its_oxygens_on_Hf": 0.46}}, "Si_O_Si_bridges": 40, "oxygens_on_one_Si": 16, "O_O_bonds": 0}, "structure_from_the_learned_potentials": {"cell_angstrom": [10.5, 10.5, 29.0], "elements": "O O Si O O O O O O O Si O O O Si Si O O Si Si O O Si Si O O Si O Si Si O Si Si Si Si Si O Si Si O Si O Si O O O O O Si O O O O O O Si O O O O O O O Si O O Si O O O O O O Hf Hf Hf O O O Hf O O O O O Hf O O O Hf Hf Hf O O O Hf O O O O O Hf O O O O O O O Hf O O O O Hf O Hf O O Hf Hf O O O Hf O O O O O Hf O Hf Hf Hf Hf O Hf O O O Hf O Hf O In O Sr In In O In O O O O Sr O O O O In In", "tags": "1010001011010010111101101000001110001111111110101111000010000010000101112211222121112211111212222121121221212212111112122111222222211112111222211111111111111111111", "positions_angstrom": [[8.557, 8.668, 10.155], [10.096, 2.97, 6.166], [1.312, 10.016, 11.613], [10.276, 7.886, 8.289], [8.275, 9.634, 7.645], [0.673, 5.413, 7.407], [0.113, 3.928, 10.909], [6.567, 9.819, 5.5], [3.704, 1.752, 11.09], [0.98, 0.707, 12.687], [7.968, 6.648, 6.514], [1.597, 7.491, 14.138], [10.433, 0.871, 7.71], [6.603, 4.826, 8.507], [6.683, 8.472, 13.281], [10.237, 1.318, 6.155], [1.545, 5.486, 12.333], [8.564, 0.107, 11.852], [7.554, 1.254, 11.257], [1.384, 4.935, 10.84], [8.426, 7.992, 5.659], [8.509, 2.274, 10.452], [1.283, 5.912, 13.872], [3.906, 7.888, 8.065], [3.926, 6.968, 12.23], [9.047, 0.356, 5.531], [1.273, 0.52, 8.541], [5.052, 3.951, 6.685], [8.095, 9.594, 6.033], [8.754, 8.41, 8.597], [5.731, 3.951, 10.846], [4.914, 7.449, 11.096], [3.135, 2.613, 9.815], [2.573, 0.771, 6.001], [4.541, 2.48, 7.136], [5.128, 10.182, 6.166], [2.847, 9.559, 11.863], [0.323, 0.888, 14.213], [9.037, 9.08, 11.638], [8.22, 8.184, 12.753], [6.63, 5.025, 10.121], [5.746, 8.714, 11.881], [3.6, 4.049, 14.796], [2.696, 4.096, 10.31], [1.159, 6.197, 9.822], [2.347, 10.496, 7.437], [6.988, 1.916, 12.65], [4.578, 6.407, 7.916], [9.226, 3.688, 10.133], [7.146, 4.479, 16.627], [6.063, 6.504, 10.519], [8.209, 4.901, 10.505], [7.896, 7.128, 8.084], [5.435, 1.147, 6.848], [3.135, 2.264, 6.34], [9.962, 4.317, 7.128], [6.33, 0.645, 10.418], [4.354, 2.448, 8.742], [2.32, 7.533, 7.826], [6.473, 6.124, 6.157], [8.878, 5.3, 6.404], [1.109, 0.936, 5.32], [4.288, 8.312, 9.699], [0.96, 6.769, 8.301], [9.624, 3.639, 8.575], [4.681, 8.892, 7.051], [5.628, 5.337, 7.308], [1.844, 1.951, 9.104], [3.78, 10.468, 5.242], [0.122, 8.889, 11.859], [2.367, 5.083, 14.813], [1.123, 10.208, 9.944], [5.777, 5.605, 21.748], [7.032, 2.103, 23.329], [6.106, 6.195, 15.992], [5.64, 2.052, 19.649], [8.5, 5.607, 21.934], [5.778, 2.104, 21.747], [5.74, 0.354, 23.704], [5.703, 5.396, 19.702], [5.738, 7.36, 23.703], [4.64, 1.168, 17.352], [9.495, 2.271, 18.072], [4.782, 7.389, 19.954], [0.485, 3.856, 23.696], [9.616, 7.355, 22.222], [9.925, 0.253, 20.042], [9.873, 5.42, 17.943], [4.469, 3.801, 20.071], [5.638, 10.313, 16.15], [5.857, 9.316, 19.663], [7.034, 9.102, 23.329], [10.199, 7.378, 19.916], [3.252, 2.106, 21.943], [5.78, 9.1, 21.746], [9.615, 3.855, 22.221], [0.486, 0.355, 23.696], [7.645, 0.002, 16.503], [8.502, 9.104, 21.935], [2.245, 6.456, 18.842], [6.963, 3.713, 20.014], [4.364, 7.358, 22.234], [1.503, 0.704, 18.659], [8.182, 7.353, 23.752], [2.927, 3.855, 23.756], [7.642, 8.642, 19.18], [5.739, 3.858, 23.704], [5.159, 4.61, 14.953], [8.179, 3.855, 23.748], [1.777, 9.104, 23.329], [6.601, 9.808, 14.165], [0.485, 7.355, 23.696], [3.904, 9.782, 15.236], [6.724, 2.475, 17.974], [8.736, 7.291, 18.287], [7.552, 5.89, 19.083], [0.437, 2.179, 19.54], [0.528, 5.599, 21.74], [9.979, 9.022, 17.825], [1.778, 5.603, 23.328], [7.034, 5.605, 23.329], [2.355, 8.957, 17.978], [4.514, 0.362, 20.149], [9.72, 3.887, 20.129], [9.615, 0.356, 22.223], [3.25, 9.108, 21.943], [2.926, 0.356, 23.758], [3.25, 5.607, 21.942], [0.525, 2.103, 21.741], [8.181, 0.354, 23.751], [4.366, 0.356, 22.234], [4.171, 7.119, 15.974], [8.215, 3.939, 18.47], [0.758, 9.256, 19.305], [3.728, 7.428, 17.933], [4.366, 3.858, 22.232], [1.51, 3.68, 18.898], [5.56, 3.022, 16.438], [7.003, 0.539, 19.68], [0.527, 9.1, 21.741], [8.498, 2.104, 21.935], [1.779, 2.105, 23.328], [2.924, 7.355, 23.756], [0.708, 5.432, 19.505], [3.506, 3.204, 16.176], [2.66, 0.34, 16.881], [9.786, 2.173, 14.36], [9.718, 7.892, 15.01], [4.526, 10.342, 10.92], [3.586, 8.009, 14.1], [5.212, 8.999, 17.752], [8.553, 0.239, 18.31], [6.109, 1.701, 15.16], [10.377, 5.573, 14.535], [7.79, 7.224, 16.495], [1.393, 1.111, 15.423], [0.474, 3.648, 16.059], [9.778, 10.156, 14.432], [3.542, 3.181, 13.461], [6.117, 7.249, 14.138], [5.094, 5.762, 17.808], [5.148, 2.847, 12.378], [8.03, 0.968, 14.474]]}, "structure_after_r2SCAN": {"cell_angstrom": [10.5, 10.5, 29.0], "elements": "O O Si O O O O O O O Si O O O Si Si O O Si Si O O Si Si O O Si O Si Si O Si Si Si Si Si O Si Si O Si O Si O O O O O Si O O O O O O Si O O O O O O O Si O O Si O O O O O O Hf Hf Hf O O O Hf O O O O O Hf O O O Hf Hf Hf O O O Hf O O O O O Hf O O O O O O O Hf O O O O Hf O Hf O O Hf Hf O O O Hf O O O O O Hf O Hf Hf Hf Hf O Hf O O O Hf O Hf O In O Sr In In O In O O O O Sr O O O O In In", "tags": "1010001011010010111101101000001110001111111110101111000010000010000101112211222121112211111212222121121221212212111112122111222222211112111222211111111111111111111", "positions_angstrom": [[8.546, 8.674, 10.135], [10.096, 2.97, 6.166], [1.303, 10.033, 11.559], [10.276, 7.886, 8.289], [8.275, 9.634, 7.645], [0.673, 5.413, 7.407], [0.094, 3.896, 10.901], [6.567, 9.819, 5.5], [3.713, 1.708, 11.062], [0.905, 0.782, 12.519], [7.968, 6.648, 6.514], [1.416, 7.539, 14.021], [10.433, 0.871, 7.71], [6.603, 4.826, 8.507], [6.644, 8.36, 13.084], [10.237, 1.318, 6.155], [1.504, 5.52, 12.268], [8.512, 0.141, 11.748], [7.472, 1.227, 11.072], [1.362, 4.909, 10.807], [8.426, 7.992, 5.659], [8.456, 2.272, 10.353], [1.117, 5.961, 13.763], [3.906, 7.888, 8.065], [3.821, 6.973, 12.065], [9.047, 0.356, 5.531], [1.273, 0.52, 8.541], [5.052, 3.951, 6.685], [8.095, 9.594, 6.033], [8.754, 8.41, 8.597], [5.694, 3.932, 10.873], [4.874, 7.418, 10.989], [3.135, 2.598, 9.814], [2.573, 0.771, 6.001], [4.541, 2.48, 7.136], [5.128, 10.182, 6.166], [2.835, 9.579, 11.891], [0.152, 0.962, 13.996], [9.038, 9.127, 11.593], [8.222, 8.212, 12.666], [6.601, 4.985, 10.127], [5.722, 8.682, 11.714], [3.339, 4.043, 14.562], [2.682, 4.081, 10.29], [1.141, 6.178, 9.804], [2.347, 10.496, 7.437], [6.823, 1.824, 12.451], [4.578, 6.407, 7.916], [9.201, 3.683, 10.123], [6.983, 4.41, 16.221], [6.03, 6.476, 10.45], [8.182, 4.885, 10.517], [7.896, 7.128, 8.084], [5.435, 1.147, 6.848], [3.135, 2.264, 6.34], [9.962, 4.317, 7.128], [6.339, 0.541, 10.173], [4.354, 2.448, 8.742], [2.32, 7.533, 7.826], [6.473, 6.124, 6.157], [8.878, 5.3, 6.404], [1.109, 0.936, 5.32], [4.254, 8.334, 9.652], [0.96, 6.769, 8.301], [9.624, 3.639, 8.575], [4.681, 8.892, 7.051], [5.628, 5.337, 7.308], [1.836, 1.943, 9.108], [3.78, 10.468, 5.242], [0.118, 8.915, 11.802], [2.159, 5.12, 14.743], [1.178, 10.157, 9.9], [5.552, 5.472, 21.306], [6.807, 1.97, 22.887], [5.973, 6.133, 15.578], [5.4, 1.921, 19.182], [8.275, 5.474, 21.492], [5.553, 1.971, 21.305], [5.515, 0.221, 23.262], [5.444, 5.27, 19.257], [5.513, 7.227, 23.262], [4.49, 1.168, 17.108], [9.306, 2.169, 17.664], [4.54, 7.273, 19.492], [0.26, 3.723, 23.254], [9.391, 7.222, 21.78], [9.723, 0.123, 19.612], [9.652, 5.332, 17.556], [4.23, 3.668, 19.625], [5.431, 10.278, 15.838], [5.648, 9.205, 19.262], [6.809, 8.969, 22.887], [9.972, 7.254, 19.53], [3.027, 1.973, 21.502], [5.555, 8.967, 21.304], [9.389, 3.722, 21.779], [0.261, 0.222, 23.254], [7.448, 0.0, 16.15], [8.277, 8.971, 21.494], [1.988, 6.408, 18.375], [6.714, 3.611, 19.587], [4.139, 7.225, 21.792], [1.342, 0.588, 18.351], [7.956, 7.22, 23.31], [2.701, 3.722, 23.314], [7.45, 8.574, 18.79], [5.513, 3.725, 23.262], [4.944, 4.526, 14.564], [7.954, 3.722, 23.306], [1.552, 8.971, 22.887], [6.402, 9.667, 13.98], [0.259, 7.222, 23.254], [3.656, 9.911, 14.937], [6.59, 2.376, 17.557], [8.51, 7.174, 17.948], [7.294, 5.787, 18.681], [0.236, 2.077, 19.129], [0.303, 5.466, 21.298], [9.805, 8.872, 17.41], [1.553, 5.47, 22.886], [6.808, 5.472, 22.887], [2.174, 8.89, 17.551], [4.292, 0.223, 19.716], [9.502, 3.777, 19.703], [9.39, 0.223, 21.781], [3.025, 8.975, 21.501], [2.7, 0.223, 23.316], [3.025, 5.474, 21.5], [0.3, 1.97, 21.3], [7.956, 0.221, 23.309], [4.141, 0.223, 21.793], [4.111, 7.187, 15.515], [8.01, 3.837, 18.088], [0.58, 9.12, 18.888], [3.53, 7.348, 17.485], [4.141, 3.725, 21.79], [1.283, 3.583, 18.454], [5.371, 3.008, 16.11], [6.775, 0.436, 19.272], [0.302, 8.968, 21.299], [8.273, 1.972, 21.493], [1.554, 1.972, 22.886], [2.699, 7.222, 23.315], [0.508, 5.337, 19.089], [3.328, 3.167, 15.919], [2.493, 0.373, 16.586], [9.569, 2.203, 14.074], [9.608, 7.961, 14.896], [4.543, 10.333, 10.821], [3.335, 8.179, 13.752], [5.001, 8.942, 17.358], [8.36, 0.137, 17.947], [5.819, 1.677, 14.786], [10.18, 5.625, 14.334], [7.583, 7.198, 16.167], [1.178, 1.225, 15.226], [0.218, 3.657, 15.784], [9.655, 10.196, 14.201], [3.205, 3.219, 13.205], [6.189, 6.991, 13.733], [4.84, 5.632, 17.347], [5.038, 2.898, 12.464], [7.85, 0.934, 14.209]]}, "run_times": ["melt and quench of 2 cells with the learned potential PET-MAD, 64 runs (163 atoms): 2,027 to 4,912 s each on 4 vCPUs (AMD EPYC, Intel Xeon).", "r²SCAN relaxation, 127 runs (163 atoms): 136 to 1,043 s each on 16 vCPUs (AMD EPYC, Intel Xeon).", "HSE06 single point, 4 runs (163 atoms): 420 to 833 s each on 16 vCPUs (AMD EPYC, Intel Xeon)."]}